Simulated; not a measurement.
{"formula": "ZnS", "space_group": "F-43m", "property": "surface energy and band edges", "of": {"face": "(1 1 0)", "termination": "ZnS, with ZnS at 1.91 Å beneath it as cut"}, "method": {"name": "r²SCAN on a slab, with HSE06 for the band edges that are marked so", "program": "dft", "known_error": "In our tests on ten faces, ionisation energies were on average 0.4 eV off in HSE06 and 0.8 in r²SCAN, and up to 1.1 and 1.7 too low (MgO), and seven faces' affinities 0.3 and 0.4 eV off on average, and up to 0.9 and 1.2; the surface energy is untested."}, "notes": ["The cut breaks 9.7 Zn–S (2.33 Å) bonds per nm², for the two new faces together.", "The slab is bare and stoichiometric. A learned potential (PET-OMat) chose its cut and starting positions, from which r²SCAN relaxed it, with its middle held. A reconstruction may have been missed.", "The remaining notes are on the crystal's structure and ground state.", "The gap in r²SCAN is typically 20 to 30% too narrow, by our tests."], "structure": {"cell": {"a": 5.39}, "sites": [["Zn", "4a", 0, 0, 0], ["S", "4c", 0.25, 0.25, 0.25]], "relaxed_in": "r²SCAN", "starting_structure": "a measured one from the Crystallography Open Database", "slab": {"atoms": 22, "thickness_A": 21.0, "surface_cell": {"a": 3.81, "b": 5.39, "gamma": 90.0}}}, "values": {"surface_energy_J_per_m2": 0.55, "ionisation_energy_eV": 6.31, "electron_affinity_eV": 3.61, "ionisation_energy_hse06_eV": 6.76, "electron_affinity_hse06_eV": 3.38, "gap_at_face_eV": 2.7, "tensile_surface_stress_averaged_over_directions_N_per_m": 0.2, "outer_atoms_move_out_from_slab_middle_A": {"Zn": -0.43, "S": 0.12}}, "measured": ["Measured: electron affinity 3.8 eV ((110) face, photoemission ionisation energy minus band gap).", "Measured: ionisation energy 7.5 eV ((110) face, photoemission)."], "ground_state": {"method": "r²SCAN", "program": "dft", "energy_above_hull_meV_per_atom": 0, "magnetic_order": "none"}, "run_times": {"this_property": ["The learned potential PET-OMat, screening and relaxations of candidate slabs, 4 runs (at most 128 atoms): from 23 s (1 face) to 78 s (7 faces) on 16 vCPUs (AMD EPYC), summing to 3.9 min.", "r²SCAN relaxation in a fixed cell, 2 runs (cell with vacuum, 3 steps): 36 s (24 atoms, 9 k-points) and 64 s (16 atoms, 15 k-points) on 4 vCPUs.", "r²SCAN relaxation in a fixed cell, 2 runs (cell with vacuum): 12 s (32 atoms, 9 k-points, 2 steps) and 43 s (22 atoms, 15 k-points, 3 steps) on 16 vCPUs.", "r²SCAN single point, 10 runs: from 3 s (2 atoms, 312 k-points) to 48 s (24 atoms, 16 k-points, cell with vacuum) on 4 vCPUs, summing to 3.1 min.", "r²SCAN single point, 6 runs: from 15 s (4 atoms, 2,832 k-points) to 11 min (76 atoms, 48 k-points, cell with vacuum) on 16 vCPUs (AMD EPYC), summing to 18 min.", "r²SCAN single point with band energies, 2 runs (cell with vacuum): 32 s (22 atoms, 24 k-points, bands at 33 k-points) and 67 s (32 atoms, 16 k-points, bands at 17 k-points) on 16 vCPUs.", "r²SCAN single point with band energies (2 atoms, 6×6×6 k-mesh, bands at 1 k-point): 2 s on 4 vCPUs (Intel Xeon).", "HSE06 single point, 3 runs: from 3 s (2 atoms, 6×6×6 k-mesh) to 92 s (24 atoms, 9 k-points, cell with vacuum) on 16 vCPUs, summing to 3.1 min.", "Together these used 7.8 vCPU-hours.", "These runs were for 4 cuts of its faces together."]}}